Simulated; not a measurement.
{"formula": "TlFe3Te3", "space_group": "P2_1/m", "property": "Bader charges", "method": {"name": "r²SCAN, with Bader's analysis of the density", "program": "our DFT code", "known_error": "In our tests on over 100 crystals, our DFT code's and VASP's mean charges of an element differed by 0.01 e in the median, and by about 0.3 e at most, in perchlorates, where our DFT code's match a calculation with all the electrons."}, "notes": ["Sites are numbered by element in the order of the structure's list, and are given only where an element's atoms differ by 0.05 e or more.", "A Bader charge is not an oxidation state: in a salt it's usually smaller, and in an alloy it also counts how the atoms share the space.", "Our own script averages the atoms' charges, and gives any maximum of the density on a bond between two like atoms of a non-metal or metalloid to those atoms.", "Electrons between the atoms, as in an electride, count as an atom's unless the density has a maximum there.", "The values leave out spin–orbit coupling.", "The remaining notes are on the crystal's structure and ground state.", "r²SCAN can give a metal moments that are too large, or that the real one lacks, and can choose the wrong order.", "r²SCAN puts the magnetic metals Cr, Fe and Co too low in energy beside many of their compounds, so this crystal's energy above the hull may be too high."], "caution": "The crystal's structure or ground state is in some doubt; see the notes after the results.", "structure": {"cell": {"a": 9.522, "b": 4.287, "c": 9.547, "beta": 119.01}, "sites": [["Tl", "2e", 0.1663, 0.25, 0.3251], ["Fe", "2e", 0.3878, 0.25, 0.0166], ["Fe", "2e", 0.4639, 0.25, 0.8071], ["Fe", "2e", 0.6801, 0.25, 0.1701], ["Te", "2e", 0.1393, 0.25, 0.6809], ["Te", "2e", 0.5503, 0.25, 0.3683], ["Te", "2e", 0.7861, 0.25, 0.9568]], "relaxed_in": "r²SCAN", "starting_structure": "a measured one from the Crystallography Open Database"}, "values": {"mean_charges_e": {"Tl": 0.49, "Fe": 0.38, "Te": -0.54}, "charges_of_unlike_sites_e": {"Te1": -0.52, "Te2": -0.53, "Te3": -0.58}, "mean_basin_volumes_Å3": {"Tl": 30.4, "Fe": 12.1, "Te": 34.5}}, "ground_state": {"method": "r²SCAN", "program": "our DFT code", "energy_above_hull_meV_per_atom": 46, "magnetic_order": "ferromagnetic"}, "notes_on_the_results": {"notes": ["The remaining notes are on the crystal's structure and ground state.", "Its volume ends 7% larger than in the measured structure from which it began, which is beyond the usual error.", "The crystal's relaxation began in space group P6_3/m with 14 atoms in the primitive cell, and didn't keep that symmetry."]}, "run_times": {"this_property": ["Our DFT code, r²SCAN single point with Bader charges (28 atoms, 150 k-points, spin-polarised): 11 min on 16 vCPUs (AMD EPYC)."]}}